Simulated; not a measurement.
{"property": "XPS core-level shifts at a defect", "host": "silicon", "formula": "Si", "space_group": "Fd-3m", "defect": "C on a site of Si next to an interstitial Cl", "symbol": "C_Si–Cl_i(+1)", "charge": 1, "series": ["Core-level shifts of C in silicon", "Core-level shifts of Cl in silicon", "Core-level shifts of the host's atoms around a guest on a site of Si next to an interstitial Cl in silicon"], "method": "Every value is calculated by DFT, and not measured, in the plane-wave PAW program VASP 6.6.1. The cell has 216 sites, on a lattice from r²SCAN in our DFT code, with one mean-value k-point, a cutoff of 410 eV and the PAW files C, Cl_GW and Si_GW. The start is the lowest state of this charge in an earlier search of many sites, shapes and spins, in r²SCAN and HSE06. Its relaxation is in the meta-GGA r²SCAN, as a closed shell. That state's bonds, charges and core levels are used to choose at most three atoms, within 5.5 Å of the defect. On that structure, r²SCAN, the screened hybrid HSE06 and the GGA PBEsol give each one's binding energy as the difference of two total energies (ΔSCF), without and with a whole core hole. Its electron leaves the cell, the valence electrons relax, and the atoms and the other core electrons are held. The hole has no spin, and there is no spin–orbit coupling. Such an energy holds a constant of the PAW file, so only its shift is given, from a reference in the same supercell. Our own code aligns each cell with the perfect one by its far atoms' core levels, and takes out the potential of a charged defect's images, as Kumagai and Oba's point charges (Phys. Rev. B 89, 195205) in the crystal's calculated static permittivity. The warm-ups start from neutral atoms' density, which in a charged cell draws a harmless warning from VASP's mixer (BRMIX).", "definitions": "A positive shift is to a higher binding energy. It's that between two peaks of one sample, with one Fermi level, in the limit of few defects. A defect that moves the Fermi level also moves all the peaks together, which isn't counted. A charged defect's own potential is counted, with no screening by free carriers or by a nearby defect of the other sign. The initial-state part is from the Kohn–Sham core level in the ground state, and the screening part is the rest, which is negative where the electrons screen the hole better than at the reference. The final state is the one that an SCF with a closed shell reached, and there are no satellites, widths or intensities. Few atoms lie beside a dilute defect, so a shift doesn't show that its peak could be seen. A small v is a vacancy.", "lab_check": "This method missed its lab check, whose mark was a mean miss of 25%. On 36 shifts of a host's atom with one or two known bonds changed, r²SCAN's mean miss was 0.63 eV, or 56% of the measured shifts' mean size (59% in HSE06 and 52% in PBEsol). Of the 34 that were measured at 0.3 eV or more, it gave 33 the right sign and 1 almost no shift, but it gave the smaller shift of Si–H in silicon the wrong sign. All are lines of O, C, Si, Ge or As, so no metal's line was checked, and none was measured at a lone defect in a bulk crystal. They are of the same bond at a surface, at an interface or in a film, where its strain, screening and charge differ. Our shift was too large in 13 of the 14 where our defect was charged (mostly O–H), and too small in 15 of the 22 where it was neutral. On 6 shifts between two forms of a guest, mostly in heavily doped or implanted samples, r²SCAN's mean miss was 2.55 eV (89%), with every sign right. Most of that miss is from two shifts in SiO₂ between forms of opposite charge, which it made about 2.5 times too large.", "known_error": "In our tests in r²SCAN, a cell about twice as large moved 35 shifts at 16 charged defects by a mean 0.02 eV (1.5% of their mean size) and at most 0.08, and 12 shifts at 6 neutral ones by a mean 0.04 eV (6%) and at most 0.15, at a deep defect in silicon. A cutoff of 600 eV with harder PAW files for the light elements moved 20 shifts by a mean 0.01 eV (0.7%). Like atoms' core levels in the perfect cells differ by up to 0.04 eV, and mostly by under 0.01, so a shift of under 0.1 eV means little. Searching 61 defects again, with three times the random moves, found a lower state at 7 of their 183 stable charges (4%).", "notes": ["With one k-point, atoms that should be alike beside a deep defect in silicon can differ in their places and shifts, and the most shifted of them is the one given. ", "In our tests on a few gas molecules, the frozen core of this PAW file for Si made Si 2p shifts about 10% larger than all-electron ΔSCF's in PySCF with bonds to F or Cl, and about 20% with bonds to O."], "lines": [{"line": "C 1s", "atom": "C1", "which": "the defect's own C", "neighbours_in_r²SCAN": "4 Si at 1.93 to 2.03 Å", "against": "the line of C_Si(0) in the same crystal", "shift_eV": {"r²SCAN": 0.28, "HSE06": 0.28, "PBEsol": 0.25}, "agreement_between_methods": "The three methods agree on the sign. They span 0.03 eV, or 11% of their mean size.", "parts_in_r²SCAN_eV": {"initial_state": 0.23, "screening": 0.05}, "alignment_and_images_included_in_r²SCAN_eV": 0.26, "reference_sites_in_r²SCAN": [{"neighbours": "4 Si at 2.01 to 2.02 Å"}]}, {"line": "Cl 2p", "atom": "Cl2", "which": "the defect's own Cl", "neighbours_in_r²SCAN": "3 Si at 2.13 to 2.76 Å", "against": "the line of Cl_i(+1) in the same crystal", "shift_eV": {"r²SCAN": 0.08, "HSE06": 0.07, "PBEsol": 0.07}, "agreement_between_methods": "The three methods agree that it's within 0.1 eV of zero. They span 0.01 eV.", "parts_in_r²SCAN_eV": {"initial_state": 0.06, "screening": 0.02}, "alignment_and_images_included_in_r²SCAN_eV": -0.03, "reference_sites_in_r²SCAN": [{"neighbours": "2 Si at 2.14 Å"}]}, {"line": "Si 2p", "atom": "Si3", "which": "the Si whose bonds the defect changes most, or one of several such, which is on or near a site of its own, 1.9 Å from the nearest part of the defect", "neighbours_in_r²SCAN": "1 C at 1.93 Å, 1 Cl at 2.13 Å and 2 Si at 2.38 to 2.45 Å", "against": "the line of Si in the perfect crystal", "shift_eV": {"r²SCAN": 1.67, "HSE06": 1.74, "PBEsol": 1.5}, "agreement_between_methods": "The three methods agree on the sign. They span 0.24 eV, or 15% of their mean size.", "parts_in_r²SCAN_eV": {"initial_state": 1.63, "screening": 0.04}, "alignment_and_images_included_in_r²SCAN_eV": 0.23, "reference_sites_in_r²SCAN": [{"neighbours": "4 Si at 2.36 Å"}]}], "structure_in_r²SCAN": {"shape": "One C lies on a 4-fold site of Si, with 4 Si at 1.93 to 2.03 Å. One Cl lies between the sites, with 3 Si at 2.13 to 2.76 Å. Those two atoms are 3.21 Å apart. Of the host's other atoms, these have drawn apart: Si–Si from 2.36 to 4.01 Å.", "largest_force_eV_per_Å": 0.02, "triplet_above_the_closed_shell_at_this_structure_and_k_point_eV": 0.98, "nearest_and_most_shifted_atoms": {"columns": "atom, x, y and z (Å from the defect's middle), and initial-state shift (eV; C 1s, Cl 2p and Si 2p) from its own site in the perfect crystal, or for one of the defect's own atoms from its reference", "rows": ["C1 1.334 0.340 -0.824 +0.23", "Cl2 -1.334 -0.340 0.824 +0.06", "Si3 0.475 -1.153 0.040 +1.63", "Si4 2.485 -0.810 -1.996 +0.88", "Si5 2.406 1.522 0.420 +0.98", "Si6 0.061 1.518 -1.884 +1.02", "Si7 -1.961 0.867 2.500 +0.97", "Si8 -1.349 -2.466 -0.943 +0.45", "Si9 -3.064 1.962 0.723 +0.32", "Si10 -3.019 -0.937 3.534 +0.26", "Si11 -2.829 -0.982 -2.070 +0.32", "Si12 -4.212 0.400 -0.675 +0.35", "Si13 1.319 -2.326 1.926 +0.43", "Si14 -2.772 -3.636 0.612 +0.39", "Si15 -0.116 1.848 3.461 +0.33", "Si16 -4.197 -2.294 1.989 +0.36", "Si17 -1.440 3.010 -0.659 +0.43", "Si18 1.198 3.022 1.895 +0.43"]}, "references": {"C_Si(0)": "One C lies on a 4-fold site of Si, with 4 Si at 2.01 to 2.02 Å.", "Cl_i(+1)": "One Cl lies between the sites, with 2 Si at 2.14 Å. Of the host's other atoms, these have drawn apart: Si–Si from 2.36 to 3.95 Å."}, "primitive_cell_Å": ["0.0000 2.7221 -2.7221", "-2.7221 -2.7221 0.0000", "0.0000 2.7221 2.7221"], "supercell_matrix": [[-3, -6, -3], [-3, 0, 3], [-3, 0, -3]], "nearest_image_Å": 16.3}, "run_times": ["r²SCAN relaxation in VASP, with core levels and a triplet's single point, 2 runs (217 atoms): 879 to 1,798 s each on 16 vCPUs (AMD EPYC).", "r²SCAN relaxation of the perfect cell in VASP, with core levels and Bader charges (216 atoms): 645 s on 16 vCPUs (AMD EPYC).", "r²SCAN relaxation in VASP, with core levels, a triplet's single point and Bader charges (216 atoms): 1,351 s on 16 vCPUs (AMD EPYC).", "r²SCAN single point in VASP, and its Bader charges in critic2 (216 atoms): 600 s on 16 vCPUs (AMD EPYC).", "r²SCAN single points without a core hole and with each, in VASP, from a semilocal warm-up, 4 runs (216 to 217 atoms): 883 to 3,003 s each on 16 vCPUs (AMD EPYC, Intel Xeon).", "HSE06 single point without a core hole, in VASP, from a semilocal warm-up, 4 runs (216 to 217 atoms): 1,357 to 1,863 s each on 16 vCPUs (AMD EPYC).", "HSE06 single point with a core hole, in VASP, from a semilocal warm-up, 6 runs (216 to 217 atoms): 1,171 to 2,372 s each on 16 vCPUs (AMD EPYC, Intel Xeon).", "PBEsol single points without a core hole and with each, in VASP, from a semilocal warm-up, 4 runs (216 to 217 atoms): 363 to 979 s each on 16 vCPUs (AMD EPYC, Intel Xeon).", "PBEsol single point without a core hole, in VASP, from a semilocal warm-up (216 atoms): 205 s on 16 vCPUs (AMD EPYC)."]}